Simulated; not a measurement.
{"formula": "AgPdF4", "space_group": "P2_1/c", "property": "relaxed structure and formation energy", "method": {"name": "r²SCAN", "program": "dft", "known_error": "On oxides and halides in our tests, it missed measured formation enthalpies by 0.07 eV per atom and volumes by 1% on average. Its competing phases and elements may have used any of our builds. Put on one zero, their energies agreed within 0.13 meV per atom in nine of ten, but about one magnetic run in fifty ended in another state."}, "notes": ["DFT took every step of the relaxation. No distortion of lower symmetry was looked for, except any that an order of spins or orbitals brings, so the crystal may be unstable against one.", "The hull is built from a list of measured and predicted phases of these elements, in the same method. Most of those were relaxed by a learned potential and then loosely by DFT, which in a few left the potential's cell as it was.", "In our tests the cohesive energies of 22 transition metals missed by 0.4 eV per atom on average, and a compound carries its elements' errors in proportion.", "A label such as F1 counts that element's sites, in the structure's order.", "The formation energy is relative to fcc Ag, fcc Pd (ferromagnetic in r²SCAN, unlike the real metal; the moments lower that metal by about 10 meV per Pd atom) and F₂ molecules.", "Its gap is called direct or indirect in the zone of the magnetic cell, which is twice as large as the crystal's primitive cell and folds its bands.", "r²SCAN can choose the wrong magnetic order, or give one to a crystal that really has none."], "caution": "Some of these results are doubtful; see the notes after them.", "structure": {"cell": {"a": 5.603, "b": 5.317, "c": 5.481, "beta": 97.32}, "sites": [["Ag", "2a", 0, 0, 0], ["Pd", "2d", 0.5, 0, 0.5], ["F", "4e", 0.1868, 0.1507, 0.3917], ["F", "4e", 0.3689, 0.8068, 0.8085]], "relaxed_in": "r²SCAN", "before_relaxation": {"source": "a calculated one from the Alexandria database", "space_group": "P2_1/c", "cell": {"a": 6.163, "b": 5.184, "c": 6.009, "beta": 107.89}, "sites": [["Ag", "2a", 0, 0, 0], ["Pd", "2d", 0.5, 0, 0.5], ["F", "4e", 0.1882, 0.1564, 0.3929], ["F", "4e", 0.3851, 0.7257, 0.6971]]}}, "values": {"formation_energy_eV_per_atom": -1.419, "energy_above_hull_meV_per_atom": 11, "cohesive_energy_eV_per_atom": 3.17, "band_gap_eV": 0.28, "gap_is_direct": true, "least_direct_gap_eV": 0.28, "density_g_per_cm3": 5.95, "volume_Å3_per_atom": 13.5, "magnetic_order": "antiferromagnetic", "kind_of_order_is_decided_in_this_method": true, "net_moment_μB_per_formula_unit": 0.0, "dimensions_of_bonding": 3, "is_polar": false, "nearest_neighbours_Å": {"Pd–F": 1.95, "Ag–F": 2.25}, "neighbours": {"Ag": "6 F (2 at 2.25, 2 at 2.40 and 2 at 2.64 Å) [AgF₆ octahedron, uneven bonds, angles 78 to 102°; 2 more F at 2.98 Å]", "Pd": "6 F (2 at 1.95, 2 at 2.03 and 2 at 2.18 Å) [PdF₆ octahedron, uneven bonds, angles 84 to 96°]", "F1": "1 Pd at 1.95 Å and 2 Ag at 2.25 and 2.40 Å", "F2": "2 Pd at 2.03 and 2.18 Å (130° apart) and 1 Ag at 2.64 Å"}, "shortest_distances_of_other_pairs_Å": {"Ag–Pd": 3.66, "Ag–Ag": 3.82, "Pd–Pd": 3.82}, "lowest_mixture_of_other_formulas": [{"formula": "Ag2PdF6", "space_group": "P4_2/mnm", "share_of_atoms": 0.75, "formation_energy_eV_per_atom": -1.435, "structure_is_from": "OQMD"}, {"formula": "PdF2", "space_group": "Pa-3", "share_of_atoms": 0.25, "formation_energy_eV_per_atom": -1.412, "structure_is_from": "the Materials Project"}], "energy_above_that_mixture_meV_per_atom": 11, "lower_form_from_a_second_start": {"space_group": "P2_1/c", "cell": {"a": 5.632, "b": 5.347, "c": 5.35, "beta": 94.29}, "sites": [["Ag", "2a", 0, 0, 0], ["Pd", "2d", 0.5, 0, 0.5], ["F", "4e", 0.1907, 0.1433, 0.3869], ["F", "4e", 0.3601, 0.8322, 0.7897]]}}, "notes_on_the_results": {"notes": ["The crystal's relaxation moved far from the starting structure.", "Through its 6 F, Ag shares corners with 4 Ag (Ag–F–Ag 110°) and 8 Pd. Through its 6 F, Pd shares corners with 8 Ag and 4 Pd (Pd–F–Pd 130°).", "Started from a learned potential's guess instead, DFT relaxes the crystal into another form, with space group P2_1/c and 13.39 Å³ per atom, which is 6 meV per atom lower, and which the energy above the hull doesn't count. That form is antiferromagnetic, with moments of up to 0.60 μB within atomic spheres.", "Neighbours in that form: Ag has 6 F (2 at 2.29, 2 at 2.39 and 2 at 2.55 Å) [AgF₆ octahedron, uneven bonds, angles 77 to 103°; 2 more F at 3.03 Å]. Pd has 6 F (2 at 1.96, 2 at 2.00 and 2 at 2.22 Å). F1 has 1 Pd at 1.96 Å and 2 Ag at 2.29 and 2.39 Å. F2 has 2 Pd at 2.00 and 2.22 Å (127° apart) and 1 Ag at 2.55 Å. The shortest Ag–Pd distance is 3.74 Å, Ag–Ag 3.78 Å and Pd–Pd 3.78 Å.", "The other values and the later notes are of the crystal, and not of that form.", "The PdF₂ in the mixture lies 2 meV per atom below its usual form, which is in space group P4_2/mnm (COD 2310524).", "Without a U, the gap in r²SCAN of a compound with moments on an open d shell can be several times too narrow."]}, "run_times": {"relaxation_and_ground_state": ["The learned potential PET-MAD, first guess at the structure, which DFT may not use (12 atoms): 13 s on 4 vCPUs (AMD EPYC).", "r²SCAN single point, 10 runs (12 atoms): from 10 s (120 k-points, light settings) to 18 s (128 k-points, spin-polarised, light settings) on 4 vCPUs (AMD EPYC), summing to 2.6 min.", "r²SCAN single point, 37 runs (spin-polarised): from 8 s (12 atoms, 120 k-points, light settings) to 56 s (24 atoms, 294 k-points) on 16 vCPUs (AMD EPYC), summing to 9.6 min.", "r²SCAN relaxation, 7 runs (spin-polarised): from 7 s (12 atoms, 54 k-points, 2 steps) to 42 s (24 atoms, 60 k-points, 9 steps) on 16 vCPUs (AMD EPYC), summing to 2.8 min.", "r²SCAN single point with band energies, 2 runs (24 atoms, 294 k-points, spin-polarised): 49 s (bands at 5 k-points) and 83 s (bands at 132 k-points) on 16 vCPUs (AMD EPYC).", "Together these used 4.1 vCPU-hours."]}}